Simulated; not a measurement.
{"formula": "DyAuAl", "space_group": "Pnma", "property": "orbital make-up of the electronic states", "method": {"name": "r²SCAN, with Löwdin's projections of the states", "program": "our DFT code", "known_error": "In our tests on 61 crystals, our DFT code and VASP agreed within 0.05 eV on a centre and 1 point on a share nine times in ten, but another choice of orbitals often changes a share by 10 to 60% of itself, and typically moves a centre by 0.1 eV, or by 0.3 for an early metal's d and 0.7 for a metal's p."}, "notes": ["Our DFT code projects the states on free atoms' orbitals, made orthogonal by Löwdin's method, and our own script averages over energy, so counts and shares are approximate.", "A shell's centre is the mean energy of the middle 80% of its filled states, over all its element's atoms, and its marks are the means around their 10% and 90% points. Its count includes its share of the bonds, so a formally empty shell has one too.", "Energies are from the Fermi level, and states are counted down to −12 eV, or −17 for Dy 5d and Al 3p. A shell may have gaps between its marks, so its centre is a mean and needn't be a level. Weight in a distant band can pull a mark far out, and the centre too.", "Densities of states are of both spins, and are converged to about 5%, except beside narrow peaks and in dips. Those at the Fermi level are averaged over about 0.1 eV, so beside a steep edge they take in its tail.", "The rest of the states lies in shells that aren't named, such as most elements' outer s, or in no orbital, as between the atoms. Most metals' empty p shells aren't projected on, so their neighbours' counts and shares take in part of that weight.", "The d shell of Dy is wide enough to take in part of the neighbours' states, so its weight in the filled states and at the Fermi level can be too high.", "These states are calculated without spin–orbit coupling, which would split Au 5d.", "The remaining notes are on the crystal's structure and ground state.", "Dy is calculated as trivalent, with its 4f electrons held in the core, so their moment and levels are left out. Its PAW file is pslibrary's, regenerated with an added f projector that was set by agreement with VASP.", "The ground state's values with spin–orbit coupling are our DFT code's without it, plus the changes that VASP finds in r²SCAN, since our DFT code can't add it with our PAW files that hold 4f electrons in the core."], "values": {"filled_shells": {"Dy 5d": {"electrons_per_atom": 2.1, "centre_eV": -2.53, "lower_mark_eV": -6.4, "upper_mark_eV": -0.3}, "Au 5d": {"electrons_per_atom": 9.5, "centre_eV": -5.47, "lower_mark_eV": -6.2, "upper_mark_eV": -4.5}, "Al 3p": {"electrons_per_atom": 2.5, "centre_eV": -2.72, "lower_mark_eV": -6.4, "upper_mark_eV": -0.4}}, "states_at_the_fermi_level_per_eV_per_atom": 0.5, "mean_states_per_eV_per_atom_in_ranges_from_the_fermi_level": {"−1.5 to 0 eV": 0.58, "−0.3 to 0 eV": 0.51, "0 to 0.3 eV": 0.43, "0 to 1.5 eV": 0.52}, "shares_at_the_fermi_level_percent": {"Dy 5d": 52, "Al 3p": 28, "Au 5d": 6, "the rest": 15}, "states_at_the_fermi_level_per_eV_per_atom_of_its_element": {"Dy 5d": 0.77, "Au 5d": 0.083, "Al 3p": 0.42}}, "structure": {"cell": {"a": 7.187, "b": 4.437, "c": 7.739}, "sites": [["Dy", "4c", 0.0083, 0.25, 0.1977], ["Au", "4c", 0.2871, 0.25, 0.9057], ["Al", "4c", 0.1729, 0.25, 0.5785]], "relaxed_in": "r²SCAN", "starting_structure": "a calculated one from the Materials Project"}, "ground_state": {"method": "r²SCAN", "program": "our DFT code", "energy_above_hull_meV_per_atom": 0, "magnetic_order_without_4f_moments": "none"}, "notes_on_the_results": {"notes": ["Within 1.5 eV of the Fermi level the density of states, per eV and atom and averaged over about 0.1 eV, is highest (1.00) at +0.95 eV. It stays above half of that from +0.78 to +1.28 eV. Within 1.5 eV of the Fermi level it is lowest (0.33) at +0.35 eV."]}, "run_times": {"this_property": ["Our DFT code, r²SCAN single point with density of states (12 atoms, 200 k-points, 1,215-point k-mesh for the density of states): 32 s on 16 vCPUs (AMD EPYC)."]}}